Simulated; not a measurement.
{"material": "amorphous Ge₃₅S₃₅Te₃₀", "family": "infrared chalcogenide glasses", "design": {"base": "S", "second": "Ge", "second_percent": 35, "third": "Te", "third_percent": 30, "fourth": null, "fourth_percent": 0}, "nominal_atomic_percent": {"Ge": 35.0, "S": 35.0, "Te": 30.0}, "method": "One cell of this glass, which learned potentials quenched from the melt and DFT then relaxed. One cell's values scatter about the glass's. The melts were cooled under a load, which was chosen to bring six trial glasses near their measured densities. So fast a quench leaves more disorder than a real glass has, and the composition may really crystallise or unmix. VASP then calculated the cells in r²SCAN+rVV10 at one k-point, without spin. A cell counts as relaxed if no force is over 0.15 eV/Å. A learned potential proposes how the ions follow a strain or a field, and directions in which it slides are pinned. That can leave one cell's modulus a fifth too high. The moduli are Voigt's averages, an upper bound. Neighbours are counted within 0.4 Å of the sum of their covalent radii but not across four-membered rings, and their means are over the atoms. The mean bond length averages each kind of bond's median. The formation energy is from the elements' crystals and molecules, whose runs had their own cutoff and k-meshes, with no correction. The electrons' responses are plain r²SCAN's. The spectrum is of independent electrons on a finer mesh, with the empty bands raised by HSE06's shift. Tauc's line is fitted where α is 100,000 to 400,000 per cm. The index is at 1550 nm, from that spectrum alone. The index leaves out the defects' absorption, below the Tauc gap or under 0.25 eV in r²SCAN. A nearly gapless cell's index can be a fifth from the others'.", "check_against_measurements": {"summary": "Against measurements on chalcogenide films and glasses, this method's mean error, and its root-mean-square error in a change, were: density 3% low and 4% (32 cases, and 1 with no value); Young's modulus 14% low and 20% (32 cases); index 7% high and 11% (18 cases); dielectric constant κ 4% high and 24% (8 cases, and 2 with no value); Tauc gap 22% low and 29% (27 cases). Over amorphous materials of all sorts, they were 1% high and 2% for 50 bond lengths, and 1% high and 13% for 53 coordination numbers. Between like materials the Tauc gap did no better than predicting no change. There were too few cases to judge dielectric constant κ. No formation energy or thermal conductivity was compared.", "properties": {"density": {"bar": "met", "least_change_taken_as_resolved": "10%"}, "Young's modulus": {"bar": "missed, with an error in a change of 20%, against a bar of 13% and 44% for predicting no change", "least_change_taken_as_resolved": "22%"}, "refractive index": {"bar": "missed, with an error in a change of 11%, against a bar of 3.5% and 22% for predicting no change", "least_change_taken_as_resolved": "13%"}, "mean bond length": {"bar": "missed, with an error in a change of 2.7% among films, against a bar of 2% and 22% for predicting no change", "least_change_taken_as_resolved": "4%"}, "mean coordination number": {"bar": "missed, with an error in a change of 13% (15% among films), against a bar of 10% and 69% for predicting no change", "least_change_taken_as_resolved": "17%"}}, "failed": {"Tauc gap, between like materials": "an error in a change of 29%, against a bar of 9% and 24% for predicting no change"}}, "atoms_in_the_cell": {"Ge": 35, "S": 35, "Te": 30}, "density_g_per_cm3": 4.111, "youngs_modulus_gpa": 16.921, "mean_coordination": 2.72, "mean_bond_length_angstrom": 2.438, "formation_energy_ev_per_atom": -0.101, "bulk_modulus_gpa": 13.697, "shear_modulus_gpa": 6.538, "failures": [], "structure_from_the_learned_potential": {"cubic_cell_side_angstrom": 14.397, "positions_angstrom": {"Ge": [[7.798, 6.202, 7.076], [7.8, 9.661, 2.249], [4.282, 13.013, 7.529], [13.469, 1.279, 5.924], [12.955, 3.288, 7.386], [12.125, 5.078, 0.712], [2.702, 8.889, 6.925], [7.712, 2.719, 7.622], [10.094, 7.839, 9.612], [6.85, 14.24, 5.771], [10.596, 14.322, 11.072], [8.359, 2.621, 3.894], [0.555, 6.818, 1.832], [5.858, 0.428, 2.082], [7.837, 13.88, 8.927], [0.626, 14.224, 7.177], [13.273, 12.607, 9.52], [0.362, 10.617, 9.671], [7.521, 5.886, 4.592], [13.931, 9.757, 4.324], [0.791, 4.469, 5.134], [7.904, 9.437, 11.899], [12.528, 12.491, 6.007], [6.419, 7.446, 14.332], [3.749, 11.722, 0.803], [0.241, 10.687, 2.037], [0.754, 13.602, 0.337], [5.728, 8.842, 5.047], [13.762, 8.487, 8.941], [4.09, 1.067, 13.068], [9.19, 7.644, 1.973], [12.328, 1.082, 0.772], [6.702, 1.086, 12.972], [4.708, 4.453, 13.521], [8.822, 11.615, 13.809]], "S": [[12.271, 12.687, 11.459], [3.649, 9.705, 5.02], [5.72, 13.156, 9.276], [9.874, 6.773, 7.568], [6.516, 7.714, 12.122], [0.382, 14.25, 9.397], [6.825, 4.657, 8.366], [6.906, 11.276, 12.643], [8.146, 1.651, 9.504], [6.746, 1.942, 0.751], [0.745, 3.155, 8.193], [11.697, 9.308, 8.987], [5.945, 9.31, 1.064], [11.655, 12.937, 8.004], [7.306, 10.251, 4.355], [5.763, 7.016, 3.795], [2.013, 4.321, 7.042], [8.636, 13.569, 6.845], [12.152, 14.303, 4.742], [8.184, 6.246, 0.569], [13.151, 5.0, 5.894], [9.072, 12.716, 10.255], [4.552, 6.309, 0.346], [0.197, 1.323, 0.154], [6.571, 3.958, 3.968], [0.338, 12.142, 6.28], [9.811, 9.677, 13.066], [5.363, 12.629, 5.56], [5.978, 1.726, 6.587], [9.554, 6.492, 3.875], [14.396, 5.329, 0.283], [8.439, 9.394, 9.733], [7.682, 0.358, 3.693], [5.776, 12.792, 1.254], [8.909, 11.485, 1.662]], "Te": [[1.88, 12.776, 2.605], [11.457, 10.512, 4.825], [3.784, 1.496, 3.141], [2.2, 7.949, 11.275], [2.983, 0.773, 6.927], [10.287, 6.295, 11.601], [2.23, 6.025, 3.678], [1.856, 8.893, 0.929], [0.016, 6.466, 10.437], [9.73, 14.0, 13.648], [3.035, 2.042, 10.866], [0.688, 10.093, 12.194], [2.937, 10.83, 8.786], [3.174, 2.816, 0.615], [0.298, 7.914, 6.558], [6.799, 3.725, 12.275], [13.309, 3.026, 11.215], [11.46, 3.005, 13.271], [0.609, 2.164, 3.993], [11.561, 4.423, 9.525], [11.482, 8.5, 1.011], [2.736, 13.185, 13.016], [6.245, 8.332, 7.633], [2.478, 4.416, 12.114], [12.827, 7.474, 3.261], [12.123, 3.107, 2.752], [13.174, 11.948, 0.206], [3.94, 6.678, 7.578], [9.548, 2.935, 1.655], [9.762, 3.01, 6.044]]}}, "structure_relaxed_by_dft": {"cubic_cell_side_angstrom": 14.464, "positions_angstrom": {"Ge": [[7.779, 6.277, 7.067], [7.739, 9.683, 2.288], [4.596, 12.613, 7.116], [13.638, 1.142, 5.964], [13.124, 3.137, 7.433], [12.358, 5.101, 0.703], [2.604, 9.041, 7.14], [7.84, 2.808, 7.609], [10.01, 7.852, 9.606], [7.093, 0.045, 5.649], [10.644, 14.397, 11.166], [8.516, 2.838, 3.796], [0.619, 6.877, 1.861], [6.029, 0.576, 2.086], [7.979, 14.006, 8.852], [0.782, 14.15, 7.159], [13.373, 12.599, 9.612], [0.303, 10.572, 9.922], [7.484, 5.981, 4.602], [14.041, 9.724, 4.475], [0.831, 4.392, 5.178], [7.867, 9.473, 11.984], [12.588, 12.475, 6.075], [6.342, 7.473, 14.415], [3.834, 11.872, 0.964], [0.228, 10.783, 2.221], [0.719, 13.642, 0.278], [5.629, 8.908, 5.123], [13.739, 8.478, 9.187], [4.081, 1.028, 13.141], [9.145, 7.694, 1.977], [12.412, 1.059, 0.746], [6.712, 1.09, 13.013], [4.612, 4.441, 13.597], [8.82, 11.614, 13.924]], "S": [[12.387, 12.827, 11.565], [3.558, 9.784, 5.142], [5.867, 13.426, 8.979], [9.814, 7.065, 7.452], [6.445, 7.76, 12.196], [0.442, 14.229, 9.375], [6.982, 4.727, 8.448], [6.919, 11.351, 12.708], [8.384, 1.717, 9.449], [6.82, 2.075, 0.675], [0.876, 3.011, 8.222], [11.661, 9.305, 9.158], [5.901, 9.372, 1.058], [11.74, 12.905, 8.095], [7.3, 10.214, 4.435], [5.674, 7.078, 3.867], [2.089, 4.194, 7.05], [8.845, 13.782, 6.762], [12.221, 14.299, 4.811], [8.132, 6.289, 0.564], [13.255, 4.872, 5.966], [9.139, 12.824, 10.262], [4.486, 6.317, 0.367], [0.164, 1.275, 14.411], [6.648, 4.069, 3.804], [0.318, 12.075, 6.318], [9.751, 9.642, 13.205], [5.637, 13.073, 5.007], [6.138, 1.87, 6.513], [9.53, 6.631, 3.91], [0.187, 5.399, 0.275], [8.407, 9.448, 9.816], [7.955, 0.584, 3.567], [5.853, 13.017, 1.211], [8.869, 11.513, 1.717]], "Te": [[1.844, 12.947, 2.623], [11.514, 10.505, 4.867], [3.904, 1.527, 3.206], [1.988, 7.858, 11.628], [3.159, 0.451, 6.767], [10.067, 6.102, 11.434], [2.192, 6.086, 3.801], [1.954, 9.006, 1.162], [14.202, 6.503, 10.793], [9.799, 13.953, 13.764], [2.938, 1.959, 10.962], [0.55, 10.065, 12.479], [2.695, 10.924, 8.952], [3.19, 2.732, 0.687], [0.323, 7.781, 6.886], [6.679, 3.734, 12.268], [13.253, 2.999, 11.16], [11.529, 3.03, 13.314], [0.652, 2.106, 3.98], [11.551, 4.376, 9.415], [11.477, 8.533, 1.079], [2.771, 13.134, 13.115], [6.159, 8.35, 7.679], [2.504, 4.476, 12.044], [12.915, 7.499, 3.245], [12.311, 3.083, 2.74], [13.178, 12.014, 0.41], [3.827, 6.81, 7.733], [9.716, 3.312, 1.602], [9.856, 3.243, 5.995]]}}, "run_times": ["melt and quench on a learned NEP in LAMMPS, and an anneal on PET-MAD-S 1.6, 6 runs (100 atoms): 743 to 1,045 s each on 4 vCPUs (Intel Xeon).", "r²SCAN+rVV10 relaxation in VASP, 6 runs (100 atoms): 525 to 1,382 s each on 16 vCPUs (AMD EPYC, Intel Xeon).", "r²SCAN response to a field in VASP, 4 runs (100 atoms): 1,699 to 3,325 s each on 16 vCPUs (AMD EPYC).", "r²SCAN+rVV10 force constants in VASP, 4 runs (100 atoms): 584 to 749 s each on 16 vCPUs (AMD EPYC).", "r²SCAN+rVV10 elastic constants in VASP, 6 runs (100 atoms): 790 to 1,566 s each on 16 vCPUs (AMD EPYC, Intel Xeon).", "HSE06 levels in VASP, 4 runs (100 atoms): 158 to 250 s each on 16 vCPUs (AMD EPYC, Intel Xeon).", "r²SCAN optical spectrum in VASP, 4 runs (100 atoms): 398 to 997 s each on 16 vCPUs (AMD EPYC, Intel Xeon)."]}